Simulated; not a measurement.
{"formula": "La2B8O15", "space_group": "P2/c", "property": "dielectric response", "method": {"name": "r²SCAN perturbation theory, at 0 K", "program": "dft", "known_error": "In our tests against measurements, in r²SCAN, electronic permittivities of main-group and closed-shell compounds were typically 4% too high (65 crystals), and static ones under 20 were 4% off (85, mostly measured at room temperature)."}, "notes": ["The indices and the reflectance, at normal incidence, hold well below the gap and above the vibrations, and the polarisability is by Clausius and Mossotti's relation. A single permittivity is a mean over directions, and the single index and the reflectance follow from the mean electronic permittivity. The principal indices are listed lowest first, and the birefringence is their spread.", "Tensors have x along a and y in the plane of a and b, and a Born tensor is that of the atom at its site's listed position, with a row for each direction of the field. An element's sites are numbered in the structure's order.", "The listed frequencies are harmonic, at Γ and transverse, with each degenerate set given once. Stability away from Γ wasn't calculated.", "The remaining notes are on the crystal's structure and ground state.", "The gap in r²SCAN is typically 20 to 30% too narrow, by our tests."], "structure": {"cell": {"a": 9.203, "b": 4.221, "c": 12.517, "beta": 116.62}, "sites": [["La", "4g", 0.1444, 0.2339, 0.4475], ["B", "4g", 0.1072, 0.2862, 0.7043], ["B", "4g", 0.2838, 0.2305, 0.2345], ["B", "4g", 0.4048, 0.2823, 0.8733], ["B", "4g", 0.4157, 0.2081, 0.087], ["O", "2e", 0, 0.8467, 0.25], ["O", "4g", 0.0295, 0.2412, 0.5792], ["O", "4g", 0.1418, 0.3788, 0.2355], ["O", "4g", 0.2755, 0.1185, 0.7644], ["O", "4g", 0.2889, 0.2734, 0.123], ["O", "4g", 0.3407, 0.3085, 0.9607], ["O", "4g", 0.4266, 0.3777, 0.3388], ["O", "4g", 0.4454, 0.1277, 0.5916]], "relaxed_in": "r²SCAN", "starting_structure": "a calculated one from the Materials Project"}, "values": {"static_permittivity": 11.9, "electronic_permittivity": 3.41, "ionic_permittivity": 8.49, "refractive_index": 1.85, "principal_refractive_indices": [1.841, 1.846, 1.849], "birefringence": 0.008, "reflectance_below_the_gap": 0.088, "electronic_polarisability_Å3_per_formula_unit": 23.1, "static_permittivity_tensor": [[10.2, 0, 0], [0, 14.1, 0], [0, 0, 11.4]], "electronic_permittivity_tensor": [[3.42, 0, 0], [0, 3.41, 0], [0, 0, 3.39]], "born_charges_e": [{"site": "La", "mean": 4.22, "tensor": [[4.29, 0.15, -0.1], [0.16, 4.21, -0.01], [-0.15, 0.03, 4.15]]}, {"site": "B1", "mean": 2.53, "tensor": [[2.44, 0.13, -0.06], [0.08, 2.41, 0], [0.1, -0.02, 2.74]]}, {"site": "B2", "mean": 2.6, "tensor": [[2.5, 0.12, -0.22], [-0.05, 2.5, 0.04], [-0.11, -0.07, 2.79]]}, {"site": "B3", "mean": 2.65, "tensor": [[2.82, -0.08, -0.03], [-0.07, 2.58, 0.01], [0.02, -0.03, 2.55]]}, {"site": "B4", "mean": 2.54, "tensor": [[2.75, -0.07, 0.24], [0.02, 2.43, 0.03], [0.03, 0.08, 2.45]]}, {"site": "O1", "mean": -1.99, "tensor": [[-2.39, 0, 0.69], [0, -1.57, 0], [0.55, 0, -2.01]]}, {"site": "O2", "mean": -2.19, "tensor": [[-2.03, -0.09, 0.49], [-0.12, -1.98, -0.12], [0.47, -0.17, -2.55]]}, {"site": "O3", "mean": -1.92, "tensor": [[-1.91, 0.33, -0.04], [0.37, -2.14, 0.19], [-0.15, 0.23, -1.71]]}, {"site": "O4", "mean": -1.86, "tensor": [[-1.63, 0.29, -0.44], [0.3, -2.1, -0.27], [-0.51, -0.33, -1.86]]}, {"site": "O5", "mean": -1.88, "tensor": [[-2.14, 0.07, 0.61], [0.1, -1.36, 0.02], [0.65, 0.03, -2.13]]}, {"site": "O6", "mean": -1.95, "tensor": [[-1.96, 0.19, 0.34], [0.14, -1.63, 0.19], [0.44, 0.15, -2.25]]}, {"site": "O7", "mean": -1.87, "tensor": [[-1.75, 0.31, -0.59], [0.35, -1.99, -0.2], [-0.58, -0.26, -1.86]]}, {"site": "O8", "mean": -1.88, "tensor": [[-2.18, -0.56, -0.53], [-0.52, -2.15, -0.08], [-0.49, -0.11, -1.31]]}], "infrared_active_frequencies_cm-1": [79, 102, 107, 126, 159, 171, 187, 191, 221, 228, 244, 252, 268, 285, 307, 327, 365, 369, 383, 396, 410, 437, 448, 468, 476, 487, 497, 503, 518, 562, 567, 603, 610, 620, 631, 666, 667, 694, 698, 716, 719, 739, 778, 779, 786, 797, 803, 820, 822, 843, 864, 876, 902, 926, 928, 956, 970, 970, 982, 1001, 1027, 1036, 1036, 1046, 1056, 1074, 1082, 1123, 1173, 1188, 1256, 1288], "permittivity_that_each_adds": [0.23, 1.01, 0.44, 1.4, 0.05, 1.61, 0.23, 0.03, 0.0, 0.49, 0.12, 0.12, 0.08, 0.03, 0.04, 0.04, 0.01, 0.01, 0.01, 0.03, 0.02, 0.01, 0.01, 0.01, 0.03, 0.0, 0.0, 0.0, 0.01, 0.04, 0.0, 0.0, 0.02, 0.06, 0.01, 0.1, 0.02, 0.1, 0.03, 0.05, 0.19, 0.01, 0.01, 0.37, 0.01, 0.03, 0.0, 0.01, 0.15, 0.02, 0.0, 0.15, 0.01, 0.04, 0.17, 0.01, 0.08, 0.02, 0.24, 0.12, 0.0, 0.06, 0.07, 0.0, 0.03, 0.0, 0.01, 0.01, 0.02, 0.02, 0.09, 0.01], "other_optical_frequencies_cm-1": [86, 88, 109, 117, 149, 153, 163, 181, 187, 200, 221, 233, 235, 267, 284, 290, 298, 306, 312, 341, 361, 378, 382, 441, 449, 452, 457, 465, 494, 502, 538, 539, 547, 565, 573, 583, 611, 631, 638, 670, 687, 694, 707, 725, 734, 754, 757, 775, 782, 805, 814, 819, 833, 871, 912, 912, 928, 946, 963, 967, 975, 993, 996, 1021, 1038, 1070, 1073, 1087, 1100, 1119, 1122, 1136, 1208, 1213, 1238], "highest_polar_longitudinal_frequency_cm-1": 1345}, "ground_state": {"method": "r²SCAN", "program": "dft", "energy_above_hull_meV_per_atom": 10, "magnetic_order": "none"}, "notes_on_the_results": {"notes": ["Of the 8.49 that the ions add to the mean permittivity, 1.61 comes from the vibration at 171 cm⁻¹ (kinetic energy 49% La and 42% O), 1.40 from that at 126 cm⁻¹ (65% La and 26% O) and 1.01 from that at 102 cm⁻¹ (81% La and 15% O). The lowest vibration that adds 0.1 or more is at 79 cm⁻¹ (91% La), and adds 0.23. The polar vibrations' mean frequency, weighted by what each adds and taken over inverse squares, is 157 cm⁻¹.", "The lowest optical vibration's kinetic energy is 91% La, and the highest one's 63% B and 37% O.", "The structure's symmetry forbids piezoelectricity."]}, "run_times": {"this_property": ["r²SCAN DFPT Γ-point phonons, permittivity and Born charges with their ground state (50 atoms, 24 k-points, further k-points of its own for the field's response): 2.5 min on 16 vCPUs (AMD EPYC)."]}}